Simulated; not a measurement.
{"series": "GaN with 2 Ca on cation sites and 1 X on cation sites, in a cell of 48 formula units, stress-free", "what_changes": "the element X", "about": "These values are gathered from the members' own records, and the series may have further members that aren't given here. A pair of members is compared in the methods that have both. The methods disagree on it if two put it in opposite orders, each by more than any stated margin, and it's otherwise too close to tell if one is within that margin. Signs are counted likewise. A percentage is null where the mean size is within the margin. Agreement between methods doesn't show that they're right.", "quantities": [{"quantity": "the rock salt phase's energy over the wurtzite phase's, in meV per formula unit", "methods_and_checks": ["DFT, from structures that the learned potential PET-MAD proposed. Each semilocal functional has its own relaxations, and any other method is a single point on those of r²SCAN+rVV10. Rock salt's cations are always quasi-random. The nearest checks against measurements follow, for r²SCAN+rVV10. The dopant's share past which rock salt is lower than wurtzite, against where it first appears in films: 33% off on 4 values (mark 25%). This missed our marks. It's 49% against 35 to 40% in AlScN, 37% against 58% in ZnMgO, and 19% against 30% in AlCrN."], "members": [{"member": "Nb", "r²SCAN+rVV10": 768.8, "r²SCAN": 824.4, "PBEsol": 734.6, "LDA": 747.7, "HSE06": 835.6}, {"member": "Ta", "r²SCAN+rVV10": 766.6, "r²SCAN": 822.3, "PBEsol": 733.1, "LDA": 746.8, "HSE06": 832.4}], "agreement": {"margin": 2.0, "all methods": {"on_each_member's_sign": {"agree": 2, "disagree": 0}, "on_each_pair's_order": {"agree": 0, "disagree": 0, "too_close_to_tell": 1}}, "r²SCAN against r²SCAN+rVV10": {"on_each_member's_sign": {"agree": 2, "disagree": 0}, "on_each_pair's_order": {"agree": 1, "disagree": 0}, "mean_difference": 55.6, "mean_absolute_difference_as_percent_of_the_mean_size": 7.2, "mean_absolute_difference_in_changes_between_members_as_percent_of_their_mean_size": 4.5}, "PBEsol against r²SCAN+rVV10": {"on_each_member's_sign": {"agree": 2, "disagree": 0}, "on_each_pair's_order": {"agree": 0, "disagree": 0, "too_close_to_tell": 1}, "mean_difference": -33.8, "mean_absolute_difference_as_percent_of_the_mean_size": 4.4, "mean_absolute_difference_in_changes_between_members_as_percent_of_their_mean_size": 31.8}, "LDA against r²SCAN+rVV10": {"on_each_member's_sign": {"agree": 2, "disagree": 0}, "on_each_pair's_order": {"agree": 0, "disagree": 0, "too_close_to_tell": 1}, "mean_difference": -20.4, "mean_absolute_difference_as_percent_of_the_mean_size": 2.7, "mean_absolute_difference_in_changes_between_members_as_percent_of_their_mean_size": 59.1}, "HSE06 against r²SCAN+rVV10": {"on_each_member's_sign": {"agree": 2, "disagree": 0}, "on_each_pair's_order": {"agree": 1, "disagree": 0}, "mean_difference": 66.3, "mean_absolute_difference_as_percent_of_the_mean_size": 8.6, "mean_absolute_difference_in_changes_between_members_as_percent_of_their_mean_size": 45.5}}}, {"quantity": "the wurtzite phase's gap, in eV", "methods_and_checks": ["DFT, from structures that the learned potential PET-MAD proposed. Each semilocal functional has its own relaxations, and any other method is a single point on those of r²SCAN+rVV10. The gap counts a defect's level. The nearest checks against measurements follow. The HSE06 gap, against AlScN, AlBN, AlYN and ZnMgO films: 12% off on 13 values (mark 10%); the changes are 39% off; 7 of 8 go the right way. This missed our marks."], "members": [{"member": "Nb", "r²SCAN+rVV10": 2.18, "r²SCAN": 2.17, "PBEsol": 1.71, "LDA": 1.93, "HSE06": 3.11}, {"member": "Ta", "r²SCAN+rVV10": 2.16, "r²SCAN": 2.15, "PBEsol": 1.69, "LDA": 1.91, "HSE06": 3.09}], "agreement": {"margin": 0.03, "all methods": {"on_each_member's_sign": {"agree": 2, "disagree": 0}, "on_each_pair's_order": {"agree": 0, "disagree": 0, "too_close_to_tell": 1}}, "r²SCAN against r²SCAN+rVV10": {"on_each_member's_sign": {"agree": 2, "disagree": 0}, "on_each_pair's_order": {"agree": 0, "disagree": 0, "too_close_to_tell": 1}, "mean_difference": -0.01, "mean_absolute_difference_as_percent_of_the_mean_size": 0.5, "mean_absolute_difference_in_changes_between_members_as_percent_of_their_mean_size": null}, "PBEsol against r²SCAN+rVV10": {"on_each_member's_sign": {"agree": 2, "disagree": 0}, "on_each_pair's_order": {"agree": 0, "disagree": 0, "too_close_to_tell": 1}, "mean_difference": -0.47, "mean_absolute_difference_as_percent_of_the_mean_size": 21.7, "mean_absolute_difference_in_changes_between_members_as_percent_of_their_mean_size": null}, "LDA against r²SCAN+rVV10": {"on_each_member's_sign": {"agree": 2, "disagree": 0}, "on_each_pair's_order": {"agree": 0, "disagree": 0, "too_close_to_tell": 1}, "mean_difference": -0.25, "mean_absolute_difference_as_percent_of_the_mean_size": 11.5, "mean_absolute_difference_in_changes_between_members_as_percent_of_their_mean_size": null}, "HSE06 against r²SCAN+rVV10": {"on_each_member's_sign": {"agree": 2, "disagree": 0}, "on_each_pair's_order": {"agree": 0, "disagree": 0, "too_close_to_tell": 1}, "mean_difference": 0.93, "mean_absolute_difference_as_percent_of_the_mean_size": 42.9, "mean_absolute_difference_in_changes_between_members_as_percent_of_their_mean_size": null}}}, {"quantity": "the barrier to uniform reversal by the layered hexagonal structure, in meV per formula unit", "methods_and_checks": ["DFT, from structures that the learned potential PET-MAD proposed. Each semilocal functional has its own relaxations, and any other method is a single point on those of r²SCAN+rVV10. A barrier is its top over the starting state, so it leaves out the larger climb from any lower structure on the way. Barriers have no measured values. The nearest checks against measurements follow, for r²SCAN+rVV10. The steepest slope of a uniform reversal's energy against its polarisation, in stress-free cells, against alloy films' coercive fields: 4.0 times as large on 9 values (mark 50%). This missed our marks. In clamped AlScN it's 6 times. Films switch by nuclei and moving walls. That slope's relative changes, against those of coercive fields: the changes are 39% off; 12 of 14 go the right way. This met our marks."], "members": [{"member": "Nb", "r²SCAN+rVV10": 424.0, "r²SCAN": 431.2, "PBEsol": 401.1, "LDA": 415.2, "HSE06": 427.4}, {"member": "Ta", "r²SCAN+rVV10": 425.3, "r²SCAN": 432.5, "PBEsol": 402.6, "LDA": 416.8, "HSE06": 428.6}], "agreement": {"margin": 2.0, "all methods": {"on_each_member's_sign": {"agree": 2, "disagree": 0}, "on_each_pair's_order": {"agree": 0, "disagree": 0, "too_close_to_tell": 1}}, "r²SCAN against r²SCAN+rVV10": {"on_each_member's_sign": {"agree": 2, "disagree": 0}, "on_each_pair's_order": {"agree": 0, "disagree": 0, "too_close_to_tell": 1}, "mean_difference": 7.2, "mean_absolute_difference_as_percent_of_the_mean_size": 1.7, "mean_absolute_difference_in_changes_between_members_as_percent_of_their_mean_size": null}, "PBEsol against r²SCAN+rVV10": {"on_each_member's_sign": {"agree": 2, "disagree": 0}, "on_each_pair's_order": {"agree": 0, "disagree": 0, "too_close_to_tell": 1}, "mean_difference": -22.8, "mean_absolute_difference_as_percent_of_the_mean_size": 5.4, "mean_absolute_difference_in_changes_between_members_as_percent_of_their_mean_size": null}, "LDA against r²SCAN+rVV10": {"on_each_member's_sign": {"agree": 2, "disagree": 0}, "on_each_pair's_order": {"agree": 0, "disagree": 0, "too_close_to_tell": 1}, "mean_difference": -8.65, "mean_absolute_difference_as_percent_of_the_mean_size": 2.0, "mean_absolute_difference_in_changes_between_members_as_percent_of_their_mean_size": null}, "HSE06 against r²SCAN+rVV10": {"on_each_member's_sign": {"agree": 2, "disagree": 0}, "on_each_pair's_order": {"agree": 0, "disagree": 0, "too_close_to_tell": 1}, "mean_difference": 3.35, "mean_absolute_difference_as_percent_of_the_mean_size": 0.8, "mean_absolute_difference_in_changes_between_members_as_percent_of_their_mean_size": null}}}, {"quantity": "the barrier on the lowest free path found, in meV per formula unit", "methods_and_checks": ["DFT, from structures that the learned potential PET-MAD proposed. Each semilocal functional has its own relaxations, and any other method is a single point on those of r²SCAN+rVV10. A barrier is its top over the starting state, so it leaves out the larger climb from any lower structure on the way. On a free path the rows of atoms needn't reverse in step, so its barrier depends on the cell's size. The main method is r²SCAN+rVV10. The other methods have only the saddle that is highest in the main one. Barriers have no measured values. The nearest checks against measurements follow, for r²SCAN+rVV10. The steepest slope of a uniform reversal's energy against its polarisation, in stress-free cells, against alloy films' coercive fields: 4.0 times as large on 9 values (mark 50%). This missed our marks. In clamped AlScN it's 6 times. Films switch by nuclei and moving walls. That slope's relative changes, against those of coercive fields: the changes are 39% off; 12 of 14 go the right way. This met our marks."], "members": [{"member": "Nb", "r²SCAN+rVV10": 110.0, "r²SCAN": 103.9, "PBEsol": 102.5, "LDA": 110.0, "HSE06": 100.1}, {"member": "Ta", "r²SCAN+rVV10": 112.7, "r²SCAN": 106.3, "PBEsol": 105.2, "LDA": 113.0, "HSE06": 102.6}], "agreement": {"margin": 2.0, "all methods": {"on_each_member's_sign": {"agree": 2, "disagree": 0}, "on_each_pair's_order": {"agree": 1, "disagree": 0}}, "r²SCAN against r²SCAN+rVV10": {"on_each_member's_sign": {"agree": 2, "disagree": 0}, "on_each_pair's_order": {"agree": 1, "disagree": 0}, "mean_difference": -6.25, "mean_absolute_difference_as_percent_of_the_mean_size": 5.6, "mean_absolute_difference_in_changes_between_members_as_percent_of_their_mean_size": 11.1}, "PBEsol against r²SCAN+rVV10": {"on_each_member's_sign": {"agree": 2, "disagree": 0}, "on_each_pair's_order": {"agree": 1, "disagree": 0}, "mean_difference": -7.5, "mean_absolute_difference_as_percent_of_the_mean_size": 6.7, "mean_absolute_difference_in_changes_between_members_as_percent_of_their_mean_size": 0.0}, "LDA against r²SCAN+rVV10": {"on_each_member's_sign": {"agree": 2, "disagree": 0}, "on_each_pair's_order": {"agree": 1, "disagree": 0}, "mean_difference": 0.15, "mean_absolute_difference_as_percent_of_the_mean_size": 0.1, "mean_absolute_difference_in_changes_between_members_as_percent_of_their_mean_size": 11.1}, "HSE06 against r²SCAN+rVV10": {"on_each_member's_sign": {"agree": 2, "disagree": 0}, "on_each_pair's_order": {"agree": 1, "disagree": 0}, "mean_difference": -10.0, "mean_absolute_difference_as_percent_of_the_mean_size": 9.0, "mean_absolute_difference_in_changes_between_members_as_percent_of_their_mean_size": 7.4}}}, {"quantity": "the polarisation that reverses by the layered hexagonal structure, in μC/cm²", "methods_and_checks": ["DFT, from structures that the learned potential PET-MAD proposed. Each semilocal functional has its own relaxations, and any other method is a single point on those of r²SCAN+rVV10. The nearest checks against measurements follow, for r²SCAN+rVV10. The polarisation, against the remanent one of AlScN, AlBN, AlYN, AlGdN, GaScN and ZnMgO films: 7% off on 15 values (mark 10%); the changes are 37% off; 6 of 6 go the right way. This met our marks."], "members": [{"member": "Nb", "r²SCAN+rVV10": 130.9, "r²SCAN": 130.3, "PBEsol": 130.6, "LDA": 133.2}, {"member": "Ta", "r²SCAN+rVV10": 130.9, "r²SCAN": 130.3, "PBEsol": 130.6, "LDA": 133.3}], "agreement": {"margin": 0.3, "all methods": {"on_each_member's_sign": {"agree": 2, "disagree": 0}, "on_each_pair's_order": {"agree": 0, "disagree": 0, "too_close_to_tell": 1}}, "r²SCAN against r²SCAN+rVV10": {"on_each_member's_sign": {"agree": 2, "disagree": 0}, "on_each_pair's_order": {"agree": 0, "disagree": 0, "too_close_to_tell": 1}, "mean_difference": -0.6, "mean_absolute_difference_as_percent_of_the_mean_size": 0.5, "mean_absolute_difference_in_changes_between_members_as_percent_of_their_mean_size": null}, "PBEsol against r²SCAN+rVV10": {"on_each_member's_sign": {"agree": 2, "disagree": 0}, "on_each_pair's_order": {"agree": 0, "disagree": 0, "too_close_to_tell": 1}, "mean_difference": -0.3, "mean_absolute_difference_as_percent_of_the_mean_size": 0.2, "mean_absolute_difference_in_changes_between_members_as_percent_of_their_mean_size": null}, "LDA against r²SCAN+rVV10": {"on_each_member's_sign": {"agree": 2, "disagree": 0}, "on_each_pair's_order": {"agree": 0, "disagree": 0, "too_close_to_tell": 1}, "mean_difference": 2.35, "mean_absolute_difference_as_percent_of_the_mean_size": 1.8, "mean_absolute_difference_in_changes_between_members_as_percent_of_their_mean_size": null}}}]}